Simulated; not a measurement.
{"formula": "ScZr3Sb2", "space_group": "I4mm", "property": "electric field gradients and quadrupole couplings", "method": {"name": "r²SCAN", "program": "dft", "known_error": "In our tests on 74 crystals, 83 quadrupole couplings of various elements lay typically 10% from the measured ones, and within 25% four times in five, though small ones can be far off."}, "notes": ["The gradients are for atoms at rest. Vzz is the tensor's principal value of largest size. A coupling is the size of eQVzz/h, for the isotope's tabulated quadrupole moment Q (Stone, IAEA, INDC(NDS)-0833, 2021). A site's number counts its element's sites in the structure's order.", "Spin–orbit coupling is left out, which can move the gradients at and beside Sb. In our tests it moved some heavy elements' by next to nothing, and Bi's in Bi₂Se₃ by over half."], "caution": "Some of these results are doubtful; see the notes after them.", "values": {"sites": {"Sc": {"Vzz_1e21_V_per_m2": -2.92, "asymmetry": 0.0, "isotope": "45Sc", "quadrupole_coupling_size_MHz": 15.6, "highest_NQR_line_MHz": 3.33}, "Zr1": {"Vzz_1e21_V_per_m2": -8.06, "asymmetry": 0.0, "isotope": "91Zr", "quadrupole_coupling_size_MHz": 34.3, "highest_NQR_line_MHz": 10.3}, "Zr2": {"Vzz_1e21_V_per_m2": 2.51, "asymmetry": 0.18, "isotope": "91Zr", "quadrupole_coupling_size_MHz": 10.7, "highest_NQR_line_MHz": 3.19}, "Sb1": {"Vzz_1e21_V_per_m2": -0.35, "asymmetry": 0.0, "Vzz_axis": "along c (towards a neighbouring Zr)", "isotope": "121Sb", "quadrupole_coupling_size_MHz": 4.62, "highest_NQR_line_MHz": 1.39}, "Sb2": {"Vzz_1e21_V_per_m2": -1.46, "asymmetry": 0.0, "Vzz_axis": "along c (towards a neighbouring Sc)", "isotope": "121Sb", "quadrupole_coupling_size_MHz": 19.2, "highest_NQR_line_MHz": 5.75}}}, "structure": {"cell": {"a": 4.142, "c": 15.957}, "sites": [["Sc", "2a", 0, 0, 0], ["Zr", "2a", 0, 0, 0.3524], ["Zr", "4b", 0, 0.5, 0.1776], ["Sb", "2a", 0, 0, 0.5373], ["Sb", "2a", 0, 0, 0.8166]], "relaxed_in": "r²SCAN", "starting_structure": "a calculated one, made by putting other elements into a structure from the Materials Project or the Crystallography Open Database and relaxing it with the learned potential PET-OMat"}, "ground_state": {"method": "r²SCAN", "program": "dft", "energy_above_hull_meV_per_atom": 3, "magnetic_order": "none"}, "notes_on_the_results": {"notes": ["By Löwdin's projections, Sb1's p orbital along the axis of Vzz holds 1.30 electrons, and the two across it 1.31 each on average; Sb2's p orbital along the axis of Vzz holds 1.29 electrons, and the two across it 1.25 each on average. These counts move charge from anions to cations, so they compare only between sites with like neighbours, and to about 0.03 electron. In our tests an imbalance of under 0.2 electron followed the gradient poorly.", "At Sc, Zr1 and Zr2, a coarser mesh of k-points may change the gradient by up to a quarter, or by 0.04 × 10²¹ V/m² where it is small."]}, "run_times": {"this_property": ["r²SCAN single point with electric field gradients (6 atoms, 3,087 k-points): 16 s on 16 vCPUs (AMD EPYC).", "r²SCAN single point with electric field gradients (6 atoms, 1,600 k-points): 26 s on 4 vCPUs (AMD EPYC).", "r²SCAN single point (6 atoms, 800 k-points): 24 s on 4 vCPUs (AMD EPYC).", "Together these used 7.6 vCPU-minutes."]}}